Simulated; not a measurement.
{"formula": "Ca2GeTe3", "space_group": "Immm", "property": "large polarons", "method": {"name": "r²SCAN+rVV10, by Fröhlich's model and Feynman's solution of it, from the band masses, the Born charges and the vibrations at Γ, with the response to a field in r²SCAN", "program": "dft", "known_error": "In our tests on six simple semiconductors and halides, the electrons' coupling lay within 20% of the value that follows from measurements in five (listed by Devreese, arXiv:cond-mat/0004497) and was half of it in CuCl (whose measured phonon we took from memory), and holes, edges of d or f bands and compounds of Pb, Bi or Po weren't tested."}, "notes": ["The values leave out spin–orbit coupling.", "The remaining notes are on the crystal's structure and ground state.", "The gap in r²SCAN+rVV10 is typically 20 to 30% too narrow, by our tests."], "caution": "Some of these results are doubtful; see the notes after them.", "values": {"electron_frohlich_coupling": null, "electron_polaron_binding_meV": null, "electron_polaron_mass_m_e": null, "hole_frohlich_coupling": null, "hole_polaron_binding_meV": null, "hole_polaron_mass_m_e": null, "mean_longitudinal_polar_phonon_meV": null}, "structure": {"cell": {"a": 4.404, "b": 6.221, "c": 13.285}, "sites": [["Ca", "4i", 0, 0, 0.3322], ["Ge", "2a", 0, 0, 0], ["Te", "2d", 0.5, 0, 0.5], ["Te", "4j", 0.5, 0, 0.1579]], "relaxed_in": "r²SCAN+rVV10", "starting_structure": "a calculated one from the Alexandria database"}, "ground_state": {"method": "r²SCAN+rVV10", "program": "dft", "energy_above_hull_meV_per_atom": 71, "magnetic_order": "none"}, "notes_on_the_results": {"notes": ["A vibration at Γ is imaginary, at 97i cm⁻¹, so the crystal would distort. That vibration's kinetic energy is 67% Ge and 33% Te. The model can't be solved with that vibration. ε∞, which doesn't depend on the vibrations, is 11.64."]}, "run_times": {"this_property": ["r²SCAN+rVV10 finite-difference Γ-point phonons with their ground state (6 atoms, 135 k-points): 56 s on 16 vCPUs (Intel Xeon).", "r²SCAN DFPT permittivity and Born charges with their ground state (6 atoms, 135 k-points, 540-point k-mesh for the density and further k-points of its own for the field's response): 52 s on 16 vCPUs (Intel Xeon).", "r²SCAN+rVV10 single point with band energies, 4 runs (6 atoms, 48 k-points): from 13 s (bands at 22 k-points) to 26 s (bands at 98 k-points) on 4 vCPUs (Intel Xeon), summing to 78 s.", "Together these used 34 vCPU-minutes."]}}